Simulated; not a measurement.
{"formula": "LaVO4", "space_group": "I4_1/amd", "property": "point defect", "of": {"defect": "V vacancy"}, "method": {"name": "HSE06 supercell at one k-point, with the atoms held where r²SCAN left them after a search in PBEsol, and corrected for its size", "program": "VASP 6.6.1, with our DFT code for the band gap and the permittivities, and pydefect 0.10.1 for the correction", "known_error": "This sort of defect wasn't checked systematically, but donors' levels deeper than 0.1 eV were 0.3 eV from measured ones on average, and anion vacancies' 0.5 eV."}, "notes": ["Charges from +3 to −5 were calculated, in a supercell of 48 atoms whose images lie 9.9 Å apart. There, at one mean-value k-point, away from Γ, VASP relaxed 61 defect structures with PBEsol, and then, with r²SCAN, the best at each charge that the defect held. A relaxation stops, often at its first step in the second functional, once it is predicted to gain under 4 meV more in the first or 8 meV in the second, and that gain is counted. One that runs out of steps may have up to 50 meV left. The size correction (after Kumagai and Oba) uses a static permittivity of 10.5 to 14.9 by axis.", "The remaining notes are on the crystal's structure and ground state.", "In our tests on thirteen oxides of pentavalent V, the gap in r²SCAN was from 13% narrower than the measured one to 30% wider, and more often wider."], "caution": "Some of these results are doubtful; see the notes after them.", "structure": {"origin_choice": 2, "cell": {"a": 7.468, "c": 6.543}, "sites": [["La", "4a", 0, 0.75, 0.125], ["V", "4b", 0, 0.25, 0.375], ["O", "16h", 0, 0.0731, 0.2088]], "relaxed_in": "r²SCAN", "starting_structure": "a calculated one from the Materials Project"}, "values": {"stable_charges": null, "transition_levels": null}, "ground_state": {"method": "r²SCAN", "program": "our DFT code", "energy_above_hull_meV_per_atom": 0, "magnetic_order": "none"}, "notes_on_the_results": {"notes": ["VASP then ran HSE06 on nine of the defect's structures and on the perfect cell, with the atoms held. Those are the states that were stable in r²SCAN or might become so, and the hybrid hasn't tested any other charge. The valence-band top is the perfect cell's highest level, moved by r²SCAN's step from its k-point to the true top, and the gap of 4.6 eV is HSE06's by our DFT code.", "Its levels in HSE06 aren't settled, since not every run finished soundly.", "Counting from the valence-band top, the study from r²SCAN's energies, in the same gap, has (+3/+2) at 0.15 eV; (+2/+1) at 2.17 eV; (+1/0) at 2.32 eV; (0/−1) at 3.00 eV; (−1/−2) at 3.13 eV; (−2/−3) at 3.82 eV; (−3/−5) at 4.20 eV.", "These further numbers aren't settled. By HSE06's own states, at +3, +2, +1, 0, −1, −2, −3 and −5, (+2/+1) lies 1.91 eV above the valence-band top, (+1/0) lies 2.17 eV below the conduction-band bottom, (0/−1) lies 1.47 eV below the conduction-band bottom, (−1/−2) lies 1.39 eV below the conduction-band bottom, (−2/−3) lies 0.39 eV below the conduction-band bottom and (−3/−5) lies 0.33 eV below the conduction-band bottom."]}, "run_times": {"this_property": ["Our DFT code, r²SCAN single point (12 atoms, 45 k-points): 4 s on 4 vCPUs (AMD EPYC).", "Our DFT code, HSE06 single point with band energies (12 atoms, 3×3×3 k-mesh, bands at 1 k-point): 13 s on 16 vCPUs (AMD EPYC).", "Our DFT code, r²SCAN single point with band energies (12 atoms, 5×5×5 k-mesh, bands at 4 k-points): 5 s on 4 vCPUs (AMD EPYC).", "Our DFT code, r²SCAN DFPT Γ-point phonons, permittivity and Born charges with their ground state (12 atoms, 45 k-points, further k-points of its own for the field's response): 10 s on 16 vCPUs (AMD EPYC).", "pydefect, finite-size charge corrections, 77 runs: 2 to 3 s each on 4 vCPUs (AMD EPYC), summing to 2.8 min.", "Its runs, timed or not, include those on the perfect crystal, and the semilocal search for the defect's structures."]}}